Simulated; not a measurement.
{"formula": "C8H10Mn3N8O10", "space_group": "P2_1/c", "property": "band gap and magnetic moments under pressure", "method": {"name": "r²SCAN+rVV10, from cells of slightly less and more volume with the shape and atoms relaxed, at 0 K", "program": "dft", "known_error": "In our tests of r²SCAN on nine mostly stiff crystals without moments, the gap's dE/d ln V was on average 1.0 eV from the measured one and its dE/dP 7 meV per GPa, though a soft crystal's error per GPa can be many times that, and those tests say nothing of a magnet's slopes."}, "notes": ["The remaining notes are on the crystal's structure and ground state.", "Without a U, the gap in r²SCAN+rVV10 of a compound with moments on an open d shell can be several times too narrow.", "r²SCAN+rVV10 can choose the wrong magnetic order, or give one to a crystal that really has none."], "caution": "The crystal's structure or ground state is in some doubt; see the notes after the results.", "structure": {"cell": {"a": 11.999, "b": 9.378, "c": 6.931, "beta": 97.44}, "sites": [["Mn", "2a", 0, 0, 0], ["Mn", "4e", 0.3829, 0.0068, 0.6257], ["C", "4e", 0.222, 0.0472, 0.2427], ["C", "4e", 0.2313, 0.6027, 0.6786], ["C", "4e", 0.3083, 0.7138, 0.7194], ["C", "4e", 0.4214, 0.7292, 0.8272], ["O", "4e", 0.1384, 0.1172, 0.1679], ["O", "4e", 0.2956, 0.0975, 0.3737], ["O", "4e", 0.3548, 0.1286, 0.8725], ["O", "4e", 0.4679, 0.6214, 0.9143], ["O", "4e", 0.4671, 0.6494, 0.3302], ["N", "4e", 0.0573, 0.0773, 0.7249], ["N", "4e", 0.1407, 0.6601, 0.5705], ["N", "4e", 0.1582, 0.7021, 0.0475], ["N", "4e", 0.2593, 0.6679, 0.1361], ["H", "4e", -0.0102, 0.1062, 0.6275], ["H", "4e", 0.1004, 0.0019, 0.6597], ["H", "4e", 0.1065, 0.1662, 0.7432], ["H", "4e", 0.3254, 0.2272, 0.8648], ["H", "4e", 0.4157, 0.1299, 0.9821]], "relaxed_in": "r²SCAN+rVV10", "starting_structure": "a measured one from the Crystallography Open Database"}, "values": {"gap_slope_with_pressure_meV_per_GPa": -118, "gap_slope_with_log_volume_eV": 2.64, "least_direct_gap_slope_with_log_volume_eV": 2.62, "log_moment_slope_with_log_volume": 0.01, "hydrostatic_bulk_modulus_GPa": 22.4}, "ground_state": {"method": "r²SCAN+rVV10", "program": "dft", "energy_above_hull_meV_per_atom": 143, "band_gap_eV": 1.3, "magnetic_order": "antiferromagnetic", "kind_of_order_is_decided_in_this_method": false}, "notes_on_the_results": {"notes": ["With 2% less and more volume (steps of 0.02 in ln V), and the shape and atoms relaxed, in the same magnetic order, the pressure changes by +0.48 and −0.42 GPa, which is a bulk modulus of 22.4 GPa. Each 1% of volume changes a by 0.31%, b by −0.03% and c by 0.82%, and the angles too.", "The r²SCAN+rVV10 gap changes by −54 meV when squeezed and by +51 meV when stretched, so dE/d ln V is 2.64 eV and dE/dP is −117.8 meV per GPa.", "The gap stays direct, so the least direct gap has nearly the same slope.", "The integral of the spin density's size, which is 0.38 μB per atom, changes by −0.03% when squeezed and by +0.02% when stretched, so d ln m/d ln V is 0.01.", "The remaining notes are on the crystal's structure and ground state.", "Its volume ends 8% smaller than in the measured structure from which it began.", "The magnetic order is undecided, since the lowest states are too close to rank with confidence.", "The gap depends on the order: in r²SCAN+rVV10 and on the same k-points, another state, with a net moment of 5.0 μB per formula unit, has a gap that is 0.06 eV narrower."]}, "run_times": {"this_property": ["r²SCAN+rVV10 relaxation in a fixed cell, 7 runs (78 atoms, 60 k-points, spin-polarised): from 98 s (4 steps) to 7.2 min (7 steps) on 16 vCPUs, summing to 24 min.", "r²SCAN+rVV10 single point with band energies, 3 runs (78 atoms, 60 k-points, spin-polarised): from 46 s (bands at 27 k-points) to 4.8 min (bands at 47 k-points) on 16 vCPUs (AMD EPYC), summing to 9.2 min.", "Together these used 8.9 vCPU-hours."]}}